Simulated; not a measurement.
{"formula": "MgPtGe2", "space_group": "Cmcm", "property": "relaxed structure and formation energy", "method": {"name": "r²SCAN", "program": "our DFT code", "known_error": "On alloys and other crystals with few anions or none in our tests, it missed measured formation enthalpies by 0.05 eV per atom and volumes by 1.5% on average. Its competing phases and elements may have used any of our builds. Put on one zero, their energies agreed within 0.13 meV per atom in nine of ten, but about one magnetic run in fifty ended in another state."}, "notes": ["A learned potential took the relaxation's first steps, and DFT finished it. No distortion of lower symmetry was looked for, except any that an order of spins or orbitals brings, so the crystal may be unstable against one.", "The values with spin–orbit coupling rest on a further run, with no atom moved. All the others leave it out. In our tests on six compounds, our DFT code and VASP differed by 0.01 eV per atom on average in the coupling's effect on the formation energy.", "The hull is built from a list of measured and predicted phases of these elements, in the same method. Most of those were relaxed by a learned potential and then loosely by DFT, which in a few left the potential's cell as it was.", "In our tests the cohesive energies of 22 transition metals missed by 0.4 eV per atom on average, and a compound carries its elements' errors in proportion.", "The states at the Fermi level are averaged over about 0.1 eV.", "The formation energy is relative to hcp Mg, fcc Pt and diamond Ge."], "structure": {"cell": {"a": 3.941, "b": 9.326, "c": 7.608}, "sites": [["Mg", "4c", 0, 0.0777, 0.25], ["Pt", "4c", 0, 0.7909, 0.25], ["Ge", "8f", 0, 0.3632, 0.0425]], "relaxed_in": "r²SCAN", "before_relaxation": {"source": "a calculated one from the Alexandria database", "space_group": "Cmcm", "cell": {"a": 3.957, "b": 9.409, "c": 7.762}, "sites": [["Mg", "4c", 0, 0.0737, 0.25], ["Pt", "4c", 0, 0.786, 0.25], ["Ge", "8f", 0, 0.3627, 0.0431]]}}, "values": {"formation_energy_eV_per_atom": -0.401, "energy_above_hull_meV_per_atom": 87, "cohesive_energy_eV_per_atom": 4.19, "band_gap_eV": 0.0, "states_at_fermi_level_per_eV_per_atom": 0.26, "unenhanced_sommerfeld_coefficient_mJ_per_K2_per_mol_of_atoms": 0.62, "density_g_per_cm3": 8.66, "volume_Å3_per_atom": 17.48, "magnetic_order": "none", "formation_energy_with_spin_orbit_eV_per_atom": -0.391, "band_gap_with_spin_orbit_eV": 0.0, "states_at_fermi_level_with_spin_orbit_per_eV_per_atom": 0.27, "dimensions_of_bonding": 3, "is_polar": false, "nearest_neighbours_Å": {"Pt–Ge": 2.61, "Mg–Pt": 2.68}, "neighbours": {"Mg": "3 Pt (1 at 2.68 and 2 at 2.80 Å) and 10 Ge (4 at 3.02, 2 at 3.10 and 4 at 3.22 Å)", "Pt": "6 Ge (4 at 2.61 and 2 at 2.65 Å) and 3 Mg (1 at 2.68 and 2 at 2.80 Å)", "Ge": "3 Pt (2 at 2.61 and 1 at 2.65 Å), 3 Ge (1 at 2.63 and 2 at 2.96 Å) and 5 Mg (2 at 3.02, 1 at 3.10 and 2 at 3.22 Å) [1 more Ge at 3.16 Å]"}, "shortest_distances_of_other_pairs_Å": {"Mg–Mg": 3.94, "Pt–Pt": 3.94}, "lowest_mixture_of_other_formulas": [{"formula": "MgPtGe", "space_group": "P-62c", "share_of_atoms": 0.75, "formation_energy_eV_per_atom": -0.65, "structure_is_from": "our own calculations"}, {"formula": "Ge", "share_of_atoms": 0.25}], "energy_above_that_mixture_meV_per_atom": 87}, "notes_on_the_results": {"notes": ["Another structure of this formula, one built by analogy with a form of CaPtGe₂, in space group Immm, lies 65 meV per atom above the crystal.", "No moments survive from a start with parallel spins."]}, "run_times": {"relaxation_and_ground_state": ["The learned potential PET-MAD, first guess at the structure, which DFT may not use (8 atoms): 13 s on 4 vCPUs (AMD EPYC).", "Our DFT code, r²SCAN single point, 4 runs (8 atoms): from 10 s (240 k-points, light settings) to 22 s (640 k-points) on 4 vCPUs (AMD EPYC), summing to 58 s.", "Our DFT code, r²SCAN relaxation, 2 runs (8 atoms, 5 steps): 11 s (288 k-points) and 13 s (640 k-points) on 16 vCPUs (AMD EPYC).", "Our DFT code, r²SCAN single point with band energies (8 atoms, 400 k-points, bands at 286 k-points): 8 s on 16 vCPUs (AMD EPYC).", "Our DFT code, r²SCAN single point with density of states (8 atoms, 144 k-points, 1,152-point k-mesh for the density of states): 20 s on 4 vCPUs (AMD EPYC).", "Our DFT code, r²SCAN+SOC single point with density of states (8 atoms, 144 k-points, 1,152-point k-mesh for the density of states): 21 s on 16 vCPUs (AMD EPYC).", "Together these used 20 vCPU-minutes."]}}